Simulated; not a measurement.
{"formula": "Y6Ru5Ga", "space_group": "Immm", "property": "electric field gradients and quadrupole couplings", "method": {"name": "r²SCAN", "program": "dft", "known_error": "In our tests on 74 crystals, 83 quadrupole couplings of various elements lay typically 10% from the measured ones, and within 25% four times in five, though small ones can be far off."}, "notes": ["The gradients are for atoms at rest. Vzz is the tensor's principal value of largest size. A coupling is the size of eQVzz/h, for the isotope's tabulated quadrupole moment Q (Stone, IAEA, INDC(NDS)-0833, 2021). A site's number counts its element's sites in the structure's order."], "values": {"sites": {"Y1": {"Vzz_1e21_V_per_m2": 1.94, "asymmetry": 0.41}, "Y2": {"Vzz_1e21_V_per_m2": 1.17, "asymmetry": 0.11}, "Ru1": {"Vzz_1e21_V_per_m2": 5.9, "asymmetry": 0.33, "isotope": "101Ru", "quadrupole_coupling_size_MHz": 65.6, "highest_NQR_line_MHz": 19.3}, "Ru2": {"Vzz_1e21_V_per_m2": 0.38, "asymmetry": 0.6, "isotope": "101Ru", "quadrupole_coupling_size_MHz": 4.28, "highest_NQR_line_MHz": 1.21}, "Ru3": {"Vzz_1e21_V_per_m2": -2.37, "asymmetry": 0.28, "isotope": "101Ru", "quadrupole_coupling_size_MHz": 26.4, "highest_NQR_line_MHz": 7.8}, "Ga": {"Vzz_1e21_V_per_m2": 1.41, "asymmetry": 0.09, "Vzz_axis": "along b", "isotope": "69Ga", "quadrupole_coupling_size_MHz": 5.84, "highest_NQR_line_MHz": 2.92}}}, "structure": {"cell": {"a": 4.83, "b": 6.871, "c": 14.483}, "sites": [["Y", "4g", 0, 0.2386, 0], ["Y", "8l", 0, 0.2553, 0.3293], ["Ru", "2b", 0, 0.5, 0.5], ["Ru", "4i", 0, 0, 0.1668], ["Ru", "4j", 0.5, 0, 0.336], ["Ga", "2c", 0.5, 0.5, 0]], "relaxed_in": "r²SCAN", "starting_structure": "a guess, made by putting other elements into another crystal's structure, and relaxing or resizing it with learned potentials"}, "ground_state": {"method": "r²SCAN", "program": "dft", "energy_above_hull_meV_per_atom": 22, "magnetic_order": "none"}, "notes_on_the_results": {"notes": ["By Löwdin's projections, Ga's p orbital along the axis of Vzz holds 0.79 electrons, and the two across it 0.83 each on average. These counts move charge from anions to cations, so they compare only between sites with like neighbours, and to about 0.03 electron. In our tests an imbalance of under 0.2 electron followed the gradient poorly.", "At Y1, Y2, Ru1, Ru2 and Ru3, a coarser mesh of k-points may change the gradient by up to a quarter, or by 0.04 × 10²¹ V/m² where it is small."]}, "run_times": {"this_property": ["r²SCAN single point with electric field gradients, 2 runs (12 atoms): 10 s (432 k-points) and 17 s (960 k-points) on 16 vCPUs (AMD EPYC).", "r²SCAN single point (12 atoms, 432 k-points): 16 s on 16 vCPUs (AMD EPYC).", "Together these used 11 vCPU-minutes."]}}